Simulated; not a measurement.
{"formula": "Sr2CoTeO6", "space_group": "P-1", "property": "electric field gradients and quadrupole couplings", "method": {"name": "r²SCAN+U (U = 2.3 eV on Co)", "program": "dft", "known_error": "In our tests on 74 crystals, none a known magnet or with a U, 83 quadrupole couplings lay typically 10% from the measured ones, but small ones can be far off, and in four salts with nearly degenerate d orbitals Fe's Mössbauer splittings were mostly 1.6 to 3 times too large."}, "notes": ["The gradients are for atoms at rest. Vzz is the tensor's principal value of largest size. A coupling is the size of eQVzz/h, for the isotope's tabulated quadrupole moment Q (Stone, IAEA, INDC(NDS)-0833, 2021). A site's number counts its element's sites in the structure's order.", "Spin–orbit coupling is left out, which can move the gradients at and beside Te. In our tests it moved some heavy elements' by next to nothing, and Bi's in Bi₂Se₃ by over half.", "The gradients are those of the magnetic state, whose order, uneven filling of the orbitals or slight distortion can give a site a gradient or an asymmetry that the structure's symmetry forbids. Where it makes a site's atoms differ, the largest is given. An NQR line leaves out the hyperfine field of that order, which would split it.", "The remaining notes are on the crystal's structure and ground state.", "In our tests on oxides, the gap in r²SCAN with a U missed measured ones by 0.5 eV on average, and was about as often too wide as too narrow.", "r²SCAN+U can choose the wrong magnetic order, or give one to a crystal that really has none.", "With a U, an order of the d orbitals can distort a crystal far more than it really does."], "caution": "Some of these results are doubtful; see the notes after them.", "values": {"sites": {"Sr": {"Vzz_1e21_V_per_m2": 2.79, "asymmetry": 0.94, "isotope": "87Sr", "quadrupole_coupling_size_MHz": 20.6, "highest_NQR_line_MHz": 3.17}, "Co": {"Vzz_1e21_V_per_m2": 8.79, "asymmetry": 0.01, "Vzz_axis": "at 57° to its shortest bond (to O)", "isotope": "59Co", "quadrupole_coupling_size_MHz": 89.3, "highest_NQR_line_MHz": 19.1}, "Te": {"Vzz_1e21_V_per_m2": 0.34, "asymmetry": 0.67}, "O1": {"Vzz_1e21_V_per_m2": 11.7, "asymmetry": 0.07, "isotope": "17O", "quadrupole_coupling_size_MHz": 7.25, "highest_NQR_line_MHz": 2.17}, "O2": {"Vzz_1e21_V_per_m2": 11.6, "asymmetry": 0.07, "isotope": "17O", "quadrupole_coupling_size_MHz": 7.19, "highest_NQR_line_MHz": 2.16}, "O3": {"Vzz_1e21_V_per_m2": 11.7, "asymmetry": 0.09, "isotope": "17O", "quadrupole_coupling_size_MHz": 7.23, "highest_NQR_line_MHz": 2.16}}}, "structure": {"cell": {"a": 5.603, "b": 5.613, "c": 5.614, "alpha": 60.35, "beta": 60.73, "gamma": 60.29}, "sites": [["Sr", "2i", 0.2481, 0.2507, 0.2528], ["Co", "1a", 0, 0, 0], ["Te", "1h", 0.5, 0.5, 0.5], ["O", "2i", 0.2196, 0.3017, 0.7203], ["O", "2i", 0.2454, 0.7829, 0.6956], ["O", "2i", 0.3176, 0.7368, 0.2037]], "relaxed_in": "r²SCAN+U (U = 2.3 eV on Co)", "starting_structure": "a calculated one from the Alexandria database"}, "ground_state": {"method": "r²SCAN+U", "program": "dft", "energy_above_hull_meV_per_atom": 0, "magnetic_order": "antiferromagnetic"}, "notes_on_the_results": {"notes": ["By Löwdin's projections, Co's d orbitals hold 7.20 electrons, and dxy + dx²−y² − (dxz + dyz)/2 − dz² is +0.32, with z along the axis of Vzz. These counts move charge from anions to cations, so they compare only between sites with like neighbours, and to about 0.03 electron. A positive imbalance makes Vzz more positive, but uneven p orbitals, which aren't counted, often outweigh it.", "Where the asymmetry is near 1, Vzz's sign and axis say little.", "The remaining notes are on the crystal's structure and ground state.", "The crystal's relaxation began in space group C2/m with 10 atoms in the primitive cell, and didn't keep that symmetry.", "The electrons with a U may settle in several states, and this is the lowest that a search found in this cell."]}, "run_times": {"this_property": ["r²SCAN+U single point with electric field gradients (20 atoms, 196 k-points, spin-polarised): 49 s on 16 vCPUs (AMD EPYC).", "r²SCAN+U single point (20 atoms, 196 k-points, spin-polarised): 78 s on 16 vCPUs (AMD EPYC).", "Together these used 34 vCPU-minutes."]}}